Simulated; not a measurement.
{"formula": "Rb2SrU2O7", "space_group": "I4/mmm", "property": "band gap", "method": {"name": "HSE06, without phonons or spin–orbit coupling", "program": "dft", "known_error": "We have no test on such magnets, and in our tests on four magnetic dioxides of actinides HSE06 missed the measured gap by 0.3 eV on average."}, "notes": ["Whether the gap is direct is judged in the zone of the magnetic cell, which is twice as large as the crystal's primitive cell and folds its bands.", "Spin–orbit coupling, which is left out, splits a partly filled f shell, and may change this gap markedly.", "The remaining notes are on the crystal's structure and ground state.", "The ground state's moments on uranium are the spins alone, without the orbital moments that spin–orbit coupling brings. The real moments on uranium, and their order, may be quite different, or they may vanish.", "r²SCAN+U can choose the wrong magnetic order, or give one to a crystal that really has none."], "values": {"band_gap_eV": 3.77, "gap_type": "indirect, but nearly direct", "least_direct_gap_eV": 3.79, "band_gap_with_spin_orbit_eV": null, "sizes_of_the_largest_moments_within_atomic_spheres_μB": {"U": 0.83}}, "structure": {"cell": {"a": 4.352, "c": 22.707}, "sites": [["Rb", "4e", 0, 0, 0.1928], ["Sr", "2a", 0, 0, 0], ["U", "4e", 0, 0, 0.4055], ["O", "2b", 0, 0, 0.5], ["O", "4e", 0, 0, 0.3177], ["O", "8g", 0, 0.5, 0.0823]], "relaxed_in": "r²SCAN+U (U = 1 eV on uranium)", "starting_structure": "a calculated one from the Alexandria database"}, "ground_state": {"method": "r²SCAN+U", "program": "dft", "energy_above_hull_meV_per_atom": 15, "band_gap_eV": 2.45, "band_gap_with_spin_orbit_eV": 2.03, "magnetic_order": "antiferromagnetic"}, "notes_on_the_results": {"notes": ["HSE06 with spin–orbit coupling isn't set up here for magnets. The change that the coupling makes in r²SCAN+U would leave a gap of 3.35 eV, but what it does to this partly filled shell there needn't hold in HSE06."]}, "run_times": {"this_property": ["HSE06 single point with band energies, 2 runs (24 atoms, 20 k-points, bands at 4 k-points, spin-polarised): 6.8 to 11 min each on 16 vCPUs (Intel Xeon).", "PBEsol+U single point, 2 runs (24 atoms, 9 k-points, spin-polarised): 29 to 32 s each on 4 vCPUs (Intel Xeon).", "PBEsol+U search for the lowest filling of the orbitals (24 atoms, 9 k-points, spin-polarised, light settings): 23 s on 4 vCPUs (Intel Xeon).", "Together these used 4.9 vCPU-hours."]}}